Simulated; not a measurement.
{"formula": "Ni2TiO4", "space_group": "Fd-3m", "property": "orbital make-up of the electronic states", "method": {"name": "r²SCAN+U (U = 2.4 eV on Ni and 1.4 eV on Ti), with Löwdin's projections of the states", "program": "our DFT code", "known_error": "In our tests on eleven compounds of Cr to Ni, VASP's U, which acts on other orbitals than our DFT code's, gave the d states 1 to 9 points more of the valence edge, in one made the lowest empty state another band's, and moved the d states' centre up by up to 0.4 eV and the anion's p down by up to 0.6 in the five where those were compared, while another choice of orbitals often changes a share by 10 to 60% of itself."}, "notes": ["Our DFT code projects the states on free atoms' orbitals, made orthogonal by Löwdin's method, and our own script averages over energy, so counts and shares are approximate.", "A shell's centre is the mean energy of the middle 80% of its filled states, over all its element's atoms, and its marks are the means around their 10% and 90% points. Its count includes its share of the bonds, so a formally empty shell has one too.", "What a shell has below the lowest energy that is counted, as in the 2s bands of N, O and F, is left out, so its count can be short.", "Energies are from the valence-band top, and states are counted down to −12 eV. A shell may have gaps between its marks, so its centre is a mean and needn't be a level. Weight in a distant band can pull a mark far out, and the centre too.", "The U lowers the filled states of the shell that it acts on and raises the empty ones, so these figures depend on its size.", "The shares of the highest filled and the lowest empty state are means over any states that are degenerate with them. Those within 0.3 eV can differ, since a flatter band nearby can outweigh that state.", "The rest of the states lies in shells that aren't named, such as most elements' outer s, or in no orbital, as between the atoms. Most metals' empty p shells aren't projected on, so their neighbours' counts and shares take in part of that weight.", "The remaining notes are on the crystal's structure and ground state.", "In our tests on oxides of divalent Mn or Ni, the gap in r²SCAN with a U was mostly too narrow, by up to 1.8 eV.", "r²SCAN+U can choose the wrong magnetic order, or give one to a crystal that really has none."], "structure": {"origin_choice": 2, "cell": {"a": 8.352}, "sites": [["Ni", "16c", 0, 0, 0], ["Ti", "8b", 0.375, 0.375, 0.375], ["O", "32e", 0.2477, 0.2477, 0.2477]], "relaxed_in": "r²SCAN+U (U = 2.4 eV on Ni and 1.4 eV on Ti)", "starting_structure": "a calculated one from the Alexandria database"}, "values": {"filled_shells": {"Ni 3d": {"electrons_per_atom": 8.2, "centre_eV": -2.78, "lower_mark_eV": -5.5, "upper_mark_eV": -1.1}, "Ti 3d": {"electrons_per_atom": 2.0, "centre_eV": -3.5, "lower_mark_eV": -5.6, "upper_mark_eV": -1.2}, "O 2p": {"electrons_per_atom": 5.1, "centre_eV": -3.31, "lower_mark_eV": -5.6, "upper_mark_eV": -1.0}}, "shares_within_0.3_eV_of_the_valence_band_top_percent": {"O 2p": 72, "Ni 3d": 25, "Ti 3d": 1, "the rest": 1}, "shares_within_0.3_eV_of_the_conduction_band_bottom_percent": {"Ni 3d": 48, "Ti 3d": 47, "O 2p": 3, "the rest": 2}, "shares_of_the_highest_filled_state_percent": {"O 2p": 74, "Ni 3d": 25, "the rest": 1}, "shares_of_the_lowest_empty_state_percent": {"Ti 3d": 52, "Ni 3d": 48}, "other_spins_edge_below_the_valence_band_top_eV": 0.77, "other_spins_edge_above_the_conduction_band_bottom_eV": 0.66, "top_and_bottom_have_opposite_spins": true}, "ground_state": {"method": "r²SCAN+U", "program": "our DFT code", "energy_above_hull_meV_per_atom": 3, "magnetic_order": "ferromagnetic"}, "run_times": {"this_property": ["Our DFT code, r²SCAN+U single point with density of states (14 atoms, 5×5×5 k-mesh, 12×12×12 k-mesh for the density of states, spin-polarised): 48 s on 16 vCPUs (Intel Xeon)."]}}